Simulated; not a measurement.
{"formula": "Rb3(CO3)F", "space_group": "R-3c", "property": "quasiparticle band gap", "method": {"name": "G₀W₀ from r²SCAN, without phonons or spin–orbit coupling, but for the values that name the coupling", "program": "dft", "known_error": "In our tests on 11 crystals to which it gave over 7 eV, G₀W₀ from r²SCAN missed the measured band gap by 0.45 eV on average and by up to 0.9, and was too wide in all five oxides and too narrow in three of four fluorides."}, "notes": ["For the gap with spin–orbit coupling, each band edge is moved as the coupling moves it in r²SCAN.", "Excitons absorb light below this gap: by some tens of meV in a covalent semiconductor, by up to several tenths of an eV in an oxide, and by 1 to 4 eV where molecular ions or separate groups, such as NO₂⁻ or VO₄³⁻, hold them.", "The DFT code gives the quasiparticle levels, and our own scripts extrapolate them in plane waves and k-points and interpolate them onto a denser mesh of k-points.", "Coordinates of k are in the reciprocal axes of the conventional cell."], "caution": "Some of these results are doubtful; see the notes after them.", "structure": {"cell": {"a": 7.809, "c": 17.018}, "sites": [["Rb", "18e", 0.4283, 0, 0.25], ["C", "6a", 0, 0, 0.25], ["O", "18e", 0.8339, 0, 0.25], ["F", "6b", 0, 0, 0]], "relaxed_in": "r²SCAN", "starting_structure": "a measured one from the Crystallography Open Database"}, "values": {"band_gap_eV": 7.08, "gap_type": "direct, or nearly so", "valence_top_at": "Γ", "conduction_bottom_at": "Γ", "least_direct_gap_eV": 7.08, "numerical_error_eV": 0.12, "quasiparticle_weight_at_valence_top": 0.8, "quasiparticle_weight_at_conduction_bottom": 0.89, "gap_between_the_same_states_in_r²SCAN_eV": 4.24, "gap_between_the_same_states_with_bare_exchange_eV": 13.8, "band_gap_with_spin_orbit_eV": 7.08, "least_direct_gap_with_spin_orbit_eV": 7.08}, "ground_state": {"method": "r²SCAN", "program": "dft", "energy_above_hull_meV_per_atom": 6, "band_gap_eV": 4.24, "magnetic_order": "none"}, "notes_on_the_results": {"notes": ["Other k-points, in another valley or along a flat band, lie so near an edge in energy that whether the gap is direct is too close to tell. Taken at face value, the valence band is 0.04 eV lower at a point near k = (0, 0, 1) than at Γ.", "On 27 k-points, with the screening and the empty bands cut off at 100 eV, G₀W₀'s gap is an unconverged 6.30 eV. Extrapolating the mesh, from 8 and 27 points, changes that by −0.01 eV. Extrapolating the basis, by runs with harder PAW files and cutoffs of up to 260 eV on a coarser mesh, and by a remainder that is fitted to higher cutoffs in small cells, changes it by +0.79 eV. The numerical error is about ±0.12 eV, mostly from the basis.", "Spin–orbit coupling changes r²SCAN's gap by under 0.02 eV."]}, "run_times": {"this_property": ["G₀W₀@r²SCAN quasiparticle energies with their ground state, 4 runs (16 atoms): from 18 s (2 k-points, 736 bands, 100 eV screening cutoff) to 77 s (2 k-points, 1,498 bands, 165 eV screening cutoff) on 4 vCPUs (Intel Xeon), summing to 2.7 min.", "G₀W₀@r²SCAN quasiparticle energies with their ground state, 2 runs (16 atoms): 14 s (3×3×3 k-mesh, 736 bands, 100 eV screening cutoff) and 92 s (2 k-points, 2,908 bands, 260 eV screening cutoff) on 16 vCPUs (Intel Xeon).", "r²SCAN single point with band energies (16 atoms, 50 k-points, bands at 5 k-points): 14 s on 4 vCPUs (Intel Xeon).", "r²SCAN+SOC single point with band energies (16 atoms, 50 k-points, with a search for the band edges over many further k-points): 16 s on 16 vCPUs (Intel Xeon).", "Together these used 44 vCPU-minutes."]}}